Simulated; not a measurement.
{"material": "amorphous As₃₄In₉Se₅₇", "nominal_atomic_percent": {"As": 34.0, "In": 9.0, "Se": 57.0}, "how_its_cells_were_made": "A learned potential (a NEP) cooled 6 melts of about 100 atoms (starting temperature 1200 K) at 0.7 K/ps, under 0.3 GPa, and another, PET-MAD, annealed them. VASP, in r²SCAN+rVV10 without spin, then relaxed each glass's atoms and volume at 0 K. The melts were cooled under a load, which was chosen to bring six trial glasses near their measured densities. So fast a quench leaves more disorder than a real glass has, and the composition may really crystallise or unmix.", "cell": "Number 2 of 6. One cell's values scatter about the glass's.", "atoms_in_the_cell": {"As": 35, "In": 9, "Se": 58}, "structure": {"method": "A learned potential's quench, last relaxed in r²SCAN+rVV10 by our DFT code.", "cubic_cell_side_angstrom": 14.323, "positions_angstrom": {"As": [[1.91, 11.98, 0.81], [14.19, 11.51, 3.74], [1.79, 3.29, 5.6], [13.18, 13.15, 5.42], [2.89, 7.34, 0.74], [9.6, 13.53, 8.41], [12.53, 3.94, 13.99], [10.72, 13.77, 12.68], [3.28, 4.97, 10.91], [8.29, 5.69, 3.07], [13.77, 1.73, 13.8], [4.0, 1.09, 6.92], [12.49, 11.9, 10.06], [3.27, 9.75, 4.18], [10.09, 6.63, 0.76], [6.8, 10.49, 8.78], [0.94, 10.03, 13.99], [13.75, 7.23, 8.98], [2.25, 5.47, 4.48], [4.15, 14.23, 13.79], [1.4, 4.33, 7.84], [11.72, 9.35, 5.54], [8.87, 2.71, 9.55], [4.98, 2.88, 4.23], [13.26, 3.4, 10.49], [9.69, 1.91, 0.79], [6.66, 5.4, 10.85], [2.42, 8.05, 6.96], [0.59, 11.34, 9.95], [10.18, 8.31, 13.36], [10.44, 8.62, 9.89], [3.11, 9.09, 13.22], [14.23, 4.13, 2.68], [6.53, 7.92, 0.93], [8.91, 4.94, 6.7]], "In": [[6.69, 0.76, 2.23], [2.86, 3.53, 0.62], [6.29, 10.53, 12.34], [4.08, 12.97, 9.92], [2.02, 12.56, 6.89], [8.15, 12.52, 0.48], [9.14, 11.78, 4.89], [8.16, 8.57, 6.1], [10.57, 1.32, 5.8]], "Se": [[7.15, 8.05, 12.98], [10.45, 3.85, 5.24], [12.03, 0.28, 3.92], [7.52, 3.15, 7.54], [0.52, 10.56, 7.68], [1.97, 13.38, 13.18], [10.05, 11.58, 13.4], [1.71, 5.63, 13.88], [0.75, 2.56, 11.91], [5.0, 4.62, 9.23], [7.21, 8.13, 8.49], [1.56, 13.54, 9.61], [4.25, 0.92, 3.04], [4.67, 13.1, 7.29], [7.69, 0.89, 14.06], [11.97, 3.88, 2.02], [1.08, 8.67, 1.67], [14.17, 5.61, 10.74], [4.71, 10.33, 10.09], [14.11, 12.76, 1.68], [5.55, 13.7, 11.89], [12.13, 7.77, 0.46], [8.15, 0.45, 9.89], [1.29, 8.55, 4.89], [0.75, 0.26, 5.86], [8.49, 14.02, 6.27], [12.98, 13.2, 12.04], [2.37, 12.01, 4.22], [4.18, 9.66, 6.43], [14.22, 6.01, 6.93], [7.29, 2.9, 3.58], [6.78, 5.48, 1.2], [10.39, 6.81, 11.5], [10.26, 10.49, 7.08], [7.4, 3.2, 11.44], [11.43, 0.74, 8.2], [11.31, 10.8, 3.63], [11.34, 0.2, 0.58], [10.33, 3.31, 13.22], [7.07, 5.94, 5.21], [0.83, 2.04, 1.5], [10.29, 7.47, 5.01], [4.96, 5.47, 12.59], [3.28, 7.19, 10.0], [13.82, 3.28, 4.83], [8.68, 8.1, 2.27], [4.19, 2.23, 13.18], [3.97, 4.72, 2.85], [11.49, 7.11, 8.29], [7.06, 10.3, 4.57], [12.36, 9.66, 11.01], [14.11, 2.61, 8.38], [5.95, 11.22, 0.48], [3.5, 1.85, 8.94], [8.68, 13.52, 2.8], [3.8, 6.12, 6.14], [8.19, 11.12, 10.63], [1.77, 8.3, 11.43]]}}, "density": {"method": "The volume that VASP's r²SCAN+rVV10 gave after the learned potential's quench.", "known_error": "It was about 4% under the measured density in 32 chalcogenide glasses and films.", "g_per_cm3": 4.65}, "thermal_conductivity": {"method": "Calculated by the harmonic theory of Allen and Feldman, in r²SCAN+rVV10 without spin, by our plane-wave PAW DFT code. That relaxed the cell's atoms again at its volume, to 0.003 eV/Å, and found its force constants by perturbation theory, at 300 eV and Γ. They were interpolated to 4×4×4 wavevectors, with the long-ranged forces of the Born charges. A mode's diffusivity sums its couplings to the others by the heat flux, and we gave that sum's delta function a Gaussian's standard deviation of 0.37 meV, which is four spacings of the lower half of the modes. The modes have Bose–Einstein statistics, and the structure is frozen at every temperature. Anharmonicity, the long free paths of sound waves, any electrons' heat and a film's interfaces are left out.", "known_error": "It usually reads low, and it failed its check on changes. For about 35 chalcogenide glasses and films at room temperature, it gave a median of about 0.75 of the measured value, and 0.6 to 1.15 for eight in ten. Most bulk selenides read about 0.7, as did Ge₂Sb₂Te₅, the best-measured film, while one laboratory's films and two Te-rich glasses mostly read high. It followed the changes among bulk Ge–Ga–Se glasses, but among like tellurides it did worse than assuming none. Other temperatures are unchecked, and many such glasses soften or crystallise below 600 K.", "at_300_k_w_per_m_k": 0.162, "along_x_y_and_z_at_300_k_w_per_m_k": [0.136, 0.175, 0.174], "by_temperature_w_per_m_k": {"100 K": 0.145, "150 K": 0.154, "200 K": 0.158, "250 K": 0.16, "300 K": 0.162, "400 K": 0.163, "500 K": 0.163, "600 K": 0.164}}, "dielectric_response": {"method": "Perturbation theory in r²SCAN+rVV10 by our DFT code, on one shifted k-point, with the ions' part from the harmonic modes at Γ. One soft mode can dominate that part in a cell.", "known_error": "These weren't checked against measurements, and defect levels in a quenched cell's gap can inflate them. In 99 chalcogenide cells the electronic constant was a median 6% above that of a method in VASP, and the static one 9%.", "electronic_dielectric_constant": 8.74, "static_dielectric_constant": 16.2, "mean_born_charges_e": {"As": 1.51, "In": 2.95, "Se": -1.37}}, "run_times": ["r²SCAN+rVV10 relaxation, perturbation theory with a field and Allen–Feldman sums in our DFT code (102 atoms): 1,075 s on 16 vCPUs (AMD EPYC)."]}